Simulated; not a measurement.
{"formula": "AsF3", "space_group": "Pna2_1", "property": "Bader charges", "method": {"name": "r²SCAN+rVV10, with Bader's analysis of the density", "program": "our DFT code", "known_error": "In our tests on over 100 crystals, our DFT code's and VASP's mean charges of an element differed by 0.01 e in the median, and by about 0.3 e at most, in perchlorates, where our DFT code's match a calculation with all the electrons."}, "notes": ["A Bader charge is not an oxidation state: in a salt it's usually smaller, and in an alloy it also counts how the atoms share the space.", "Our own script averages the atoms' charges, and gives any maximum of the density on a bond between two like atoms of a non-metal or metalloid to those atoms.", "The remaining notes are on the crystal's structure and ground state.", "In a crystal of molecules, the gap in r²SCAN+rVV10 was typically 35 to 45% narrower than by G₀W₀ in our tests."], "structure": {"cell": {"a": 6.732, "b": 5.005, "c": 7.13}, "sites": [["As", "4a", 0.2067, 0.0428, 0], ["F", "4a", 0.0605, 0.4093, 0.4472], ["F", "4a", 0.1882, 0.8223, 0.6103], ["F", "4a", 0.1881, 0.8727, 0.2136]], "relaxed_in": "r²SCAN+rVV10", "starting_structure": "a calculated one from the Materials Project"}, "values": {"mean_charges_e": {"As": 2.1, "F": -0.7}, "mean_basin_volumes_Å3": {"As": 14.4, "F": 15.2}}, "ground_state": {"method": "r²SCAN+rVV10", "program": "our DFT code", "energy_above_hull_meV_per_atom": 0, "magnetic_order": "none"}, "run_times": {"this_property": ["Our DFT code, r²SCAN+rVV10 single point with Bader charges (16 atoms, 160 k-points): 31 s on 4 vCPUs (AMD EPYC)."]}}